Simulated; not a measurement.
{"formula": "FrNpTe2", "space_group": "P6_3/mmc", "property": "electric field gradients and quadrupole couplings", "method": {"name": "r²SCAN+rVV10", "program": "dft", "known_error": "In our tests on 74 crystals, none a known magnet or with a U, 83 quadrupole couplings lay typically 10% from the measured ones, but small ones can be far off, and in four salts with nearly degenerate d orbitals Fe's Mössbauer splittings were mostly 1.6 to 3 times too large."}, "notes": ["The gradients are for atoms at rest. Vzz is the tensor's principal value of largest size.", "Spin–orbit coupling is left out, which can move the gradients at and beside Np and Te. In our tests it moved some heavy elements' by next to nothing, and Bi's in Bi₂Se₃ by over half.", "We haven't compared a gradient at Fr with measurement, so the known error doesn't cover it.", "The gradients are those of the magnetic state, whose order, uneven filling of the orbitals or slight distortion can give a site a gradient or an asymmetry that the structure's symmetry forbids. Where it makes a site's atoms differ, the largest is given.", "The remaining notes are on the crystal's structure and ground state.", "Nearly all the compounds of Fr from which the hull is built are copies of like elements' compounds, so a missing competing phase is likelier than usual.", "A partly filled 5f shell has several states in r²SCAN, and a calculation can end in one that is up to 0.1 eV per atom above the lowest, with another gap and another ranking of the magnetic orders.", "The ground state's moments on neptunium are the spins alone, without the orbital moments that spin–orbit coupling brings. The real moments on neptunium, and their order, may be quite different, or they may vanish.", "With moments on an open 5f shell, the gap in r²SCAN+rVV10 was typically one to two thirds of HSE06's in our tests, both without spin–orbit coupling, which may narrow them.", "With spin–orbit coupling a gap in r²SCAN+rVV10 is usually too narrow, so it needn't be nearer the real one than the gap without.", "r²SCAN+rVV10 can choose the wrong magnetic order, or give one to a crystal that really has none."], "caution": "Some of these results are doubtful; see the notes after them.", "values": {"sites": {"Fr": {"Vzz_1e21_V_per_m2": -26.3, "asymmetry": 0.04, "Vzz_axis": "along c"}, "Np": {"Vzz_1e21_V_per_m2": null}, "Te": {"Vzz_1e21_V_per_m2": 1.01, "asymmetry": 0.86}}}, "structure": {"cell": {"a": 4.627, "c": 18.071}, "sites": [["Fr", "2c", "1/3", "2/3", 0.25], ["Np", "2a", 0, 0, 0], ["Te", "4f", "1/3", "2/3", 0.5959]], "relaxed_in": "r²SCAN+rVV10", "starting_structure": "a guess, made by putting other elements into another crystal's structure, with its cell estimated from like compounds, by learned potentials and a fit to DFT's volumes"}, "ground_state": {"method": "r²SCAN+rVV10", "program": "dft", "energy_above_hull_meV_per_atom": 0, "magnetic_order": "ferromagnetic", "kind_of_order_is_decided_in_this_method": false}, "notes_on_the_results": {"notes": ["In 10²¹ V/m², Vzz comes out as +4.9 (asymmetry 0.04) at Np. That isn't given as a value, since the f shell may be partly filled, and this calculation can't be relied on for which of its orbitals are filled.", "Where the asymmetry is near 1, Vzz's sign and axis say little.", "The remaining notes are on the crystal's structure and ground state.", "The magnetic order is undecided, since an order that lay near or below parallel spins in rougher runs has no final run on this structure.", "A distortion to a lower symmetry strains the crystal by up to 0.2% and shifts atoms by up to 0.02 Å, which is averaged out in the structure that is given."]}, "run_times": {"this_property": ["r²SCAN+rVV10 single point with electric field gradients, 2 runs (16 atoms, 56 k-points, spin-polarised): 97 s to 9.8 min each on 16 vCPUs."]}}